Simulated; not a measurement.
{"formula": "HfZr2NiRu2Al3", "space_group": "Amm2", "property": "plasma frequency and Fermi velocity", "method": {"name": "r²SCAN", "program": "The DFT code and BoltzTraP2 26.3.1", "known_error": "In our tests on 28 metals, its plasma frequencies missed the measured ones by 13% in the median and were mostly too high, most of all in the magnets Fe and FeSn, at 1.7 and 2.6 times the measured."}, "notes": ["BoltzTraP2 interpolated the bands from 250 irreducible k-points. The sums over the Fermi surface are at 300 K, without spin–orbit coupling. The plasma frequency is Drude's, unscreened. All electrons are taken to have one mean free path λ, which isn't calculated. Correlations that make electrons heavier are left out."], "structure": {"cell": {"a": 3.37, "b": 12.317, "c": 7.158}, "sites": [["Hf", "2a", 0, 0, 0], ["Zr", "4d", 0, 0.2027, 0.3957], ["Ni", "2a", 0, 0, 0.598], ["Ru", "4e", 0.5, 0.1651, 0.0974], ["Al", "2b", 0.5, 0, 0.3501], ["Al", "4e", 0.5, 0.123, 0.7216]], "relaxed_in": "r²SCAN", "starting_structure": "a calculated one from the Open Quantum Materials Database"}, "values": {"plasma_frequency_eV": 3.26, "rms_fermi_velocity_1e5_m_per_s": 3.34, "resistivity_times_mean_free_path_1e-16_ohm_m2": 16.7, "lowest_plasma_frequency_eV": 2.19, "highest_plasma_frequency_eV": 4.71, "resistivity_times_mean_free_path_along_best_axis_1e-16_ohm_m2": 8.08, "resistivity_times_mean_free_path_along_worst_axis_1e-16_ohm_m2": 36.1}, "ground_state": {"method": "r²SCAN", "program": "dft", "energy_above_hull_meV_per_atom": 62, "magnetic_order": "none"}, "notes_on_the_results": {"notes": ["The plasma frequency is 4.71 eV along a, 2.23 along c and 2.19 along b, with a root mean square of 3.26. On their own k-mesh, these sums have 0.61 states per eV and atom at the Fermi level.", "The resistivity times λ is 8.08 × 10⁻¹⁶ Ω m² along a, 35.3 along b and 36.1 along c, with a harmonic mean of 16.7."]}, "run_times": {"this_property": ["r²SCAN single point with band energies (9 atoms, 288 k-points, bands at 96 k-points): 25 s on 4 vCPUs (AMD EPYC).", "r²SCAN single point with band energies, 2 runs (9 atoms, 288 k-points): 14 s (bands at 250 k-points) and 20 s (bands at 320 k-points) on 16 vCPUs (AMD EPYC).", "BoltzTraP2, band interpolation and Boltzmann transport, 2 runs (9 atoms, 5 bands): 5 s (250 irreducible k-points) and 6 s (96 irreducible k-points) on 4 vCPUs (Intel Xeon).", "Together these used 11 vCPU-minutes."]}}